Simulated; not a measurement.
{"formula": "P2Se", "space_group": "P2_1/m", "property": "relaxed structure and formation energy", "method": {"name": "r²SCAN+rVV10", "program": "dft", "known_error": "On layered crystals in our tests, it missed measured formation enthalpies by 0.08 eV per atom and volumes by 1.9% on average. Its competing phases and elements may have used one too. Put on one zero, their energies agreed within 0.13 meV per atom in nine of ten, but about one magnetic run in fifty ended in another state."}, "notes": ["A learned potential took the relaxation's first steps, and DFT finished it. No distortion of lower symmetry was looked for, except any that an order of spins or orbitals brings, so the crystal may be unstable against one.", "The hull is built from a list of measured and predicted phases of these elements, in the same method. Most of those were relaxed by a learned potential and then loosely by DFT, which in a few left the potential's cell as it was.", "A label such as P1 counts that element's sites, in the structure's order.", "Our list of phases has no other structure of this formula, so none was compared."], "caution": "Some of these results are doubtful; see the notes after them.", "values": {"formation_energy_eV_per_atom": -0.016, "energy_above_hull_meV_per_atom": 38, "cohesive_energy_eV_per_atom": 3.28, "band_gap_eV": 0.31, "gap_is_direct": false, "least_direct_gap_eV": 0.58, "density_g_per_cm3": 3.67, "volume_Å3_per_atom": 21.27, "magnetic_order": "none", "dimensions_of_bonding": 2, "is_polar": false, "nearest_neighbours_Å": {"P–P": 2.25, "P–Se": 2.32}, "neighbours": {"P1": "3 P (1 at 2.25 and 2 at 2.26 Å)", "P2": "3 P (1 at 2.25 and 2 at 2.63 Å) and 2 Se at 2.32 Å", "Se": "2 P at 2.32 Å (94° apart)"}, "lowest_mixture_of_other_formulas": [{"formula": "PSe", "space_group": "P2_1/c", "share_of_atoms": 0.667, "formation_energy_eV_per_atom": -0.082, "structure_is_from": "the Materials Project"}, {"formula": "P", "share_of_atoms": 0.333}], "energy_above_that_mixture_meV_per_atom": 38}, "structure": {"cell": {"a": 5.28, "b": 3.391, "c": 7.475, "beta": 107.5}, "sites": [["P", "2e", 0.0317, 0.25, 0.1048], ["P", "2e", 0.6186, 0.25, 0.133], ["Se", "2e", 0.311, 0.25, 0.6459]], "relaxed_in": "r²SCAN+rVV10", "before_relaxation": {"source": "a calculated one from the Alexandria database", "space_group": "P2_1/m", "cell": {"a": 5.345, "b": 3.412, "c": 7.995, "beta": 107.42}, "sites": [["P", "2e", 0.0319, 0.25, 0.0989], ["P", "2e", 0.6214, 0.25, 0.1247], ["Se", "2e", 0.3065, 0.25, 0.6667]]}}, "notes_on_the_results": {"notes": ["With a gap as narrow as this crystal's, r²SCAN+rVV10 can put the wrong valley lowest, as it does in Ge.", "The strongest bonds, judged by their lengths, form layers, and the shortest contact between those is Se–Se at 3.76 Å.", "The formation energy is relative to black P (measured enthalpies usually start from red P or else from white P, which lies higher) and trigonal Se.", "No moments survive from a start with parallel spins.", "The band gap is indirect, from the zone-boundary point k = (0.5, 0, −0.5) to a point near k = (0.43, 0.1, 0.19). The least direct gap lies at the zone-boundary point k = (0.5, 0, −0.5). Here k is in the reciprocal axes of the conventional cell.", "In r²SCAN+rVV10, a gap as narrow as this crystal's is often half the real one, or less."]}, "run_times": {"relaxation_and_ground_state": ["The learned potential PET-MAD, first guess at the structure, which DFT may not use (6 atoms): 10 s on 4 vCPUs (Intel Xeon).", "r²SCAN+rVV10 single point (6 atoms, 72 k-points, spin-polarised): 7 s on 4 vCPUs (AMD EPYC).", "r²SCAN+rVV10 relaxation, 2 runs (6 atoms): 10 s (140 k-points, 11 steps) and 12 s (288 k-points, 7 steps) on 16 vCPUs (AMD EPYC).", "r²SCAN+rVV10 single point with band energies (6 atoms, 180 k-points, bands at 272 k-points): 7 s on 16 vCPUs (AMD EPYC).", "r²SCAN+rVV10 single point with band energies (6 atoms, 180 k-points, bands at 43 k-points): 9 s on 4 vCPUs (AMD EPYC).", "Together these used 9.5 vCPU-minutes."]}}